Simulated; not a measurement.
{"formula": "Ba3Y2O6", "space_group": "I4/mmm", "property": "self-trapping of a carrier as a small polaron", "of": {"carrier": "electron"}, "method": {"name": "r²SCAN supercell at one k-point, searched from several distortions in PBEsol, with the carrier's self-interaction avoided by taking its energy from an orbital of the distorted, neutral cell and its forces from a run with a twentieth of it", "program": "VASP 6.6.1, with our DFT code for the permittivities", "known_error": "In 34 cases in oxides and halides, of which only three were free holes, it agreed with measurement on whether a carrier traps itself."}, "notes": ["A starting distortion around a single atom was calculated for Y and Ba, and for no other element.", "Only a few of the crystal's bonds and sites were distorted, so a trap elsewhere isn't ruled out.", "The remaining notes are on the crystal's structure and ground state.", "The gap in r²SCAN is typically 20 to 30% too narrow, by our tests."], "caution": "The crystal's structure or ground state is in some doubt; see the notes after the results.", "structure": {"cell": {"a": 4.374, "c": 21.475}, "sites": [["Ba", "2a", 0, 0, 0], ["Ba", "4e", 0, 0, 0.1828], ["Y", "4e", 0, 0, 0.3987], ["O", "4e", 0, 0, 0.3001], ["O", "8g", 0, 0.5, 0.0826]], "relaxed_in": "r²SCAN", "starting_structure": "a calculated one from the Materials Project"}, "values": {"trapping_energy_eV": 0.0}, "ground_state": {"method": "r²SCAN", "program": "our DFT code", "energy_above_hull_meV_per_atom": 48, "magnetic_order": "none"}, "notes_on_the_results": {"notes": ["The supercell has 55 atoms, and its images lie 9.8 Å apart. In that cell, at one mean-value k-point, away from Γ, VASP relaxed three starting distortions with PBEsol, in which none bound the electron, and then the likeliest of them with r²SCAN. In r²SCAN, at that k-point, the undistorted cell's lowest empty orbital is 53% on Y, 31% on Ba and 16% on O, counting only what lies within spheres about the atoms, which would miss much of it if it is s-like.", "No self-trapped electron was found. From the likeliest starting structure it spread too far to count as localised in both functionals, even when the forces that it exerts on the atoms were artificially increased. So the trapping energy is given as 0. A large polaron, wider than the cell, isn't ruled out.", "The remaining notes are on the crystal's structure and ground state.", "Learned potentials relaxed some other structures of this formula and put them higher, and DFT didn't calculate them, so one may still be lower."]}, "run_times": {"this_property": ["Our DFT code, r²SCAN single point (11 atoms, 64 k-points): 3 s on 4 vCPUs (AMD EPYC 9R45).", "Our DFT code, r²SCAN DFPT Γ-point phonons, permittivity and Born charges with their ground state (11 atoms, 72 k-points, further k-points of its own for the field's response): 20 s on 16 vCPUs (AMD EPYC).", "pydefect, finite-size charge corrections: 4 s on 4 vCPUs (AMD EPYC)."]}}